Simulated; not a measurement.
{"formula": "Mn4NiAuN2", "space_group": "P-6m2", "property": "altermagnetism and spin splitting", "method": {"name": "r²SCAN", "program": "dft", "known_error": "Its classing of a given order agreed with a second analysis for all 137 antiferromagnets in our tests, so it is as sure as the calculated order and structure."}, "notes": ["The values leave out spin–orbit coupling.", "The remaining notes are on the crystal's structure and ground state.", "r²SCAN can give a metal moments that are too large, or that the real one lacks, and can choose the wrong order.", "r²SCAN's large moments on Mn made several metals' volumes over 5% too large in our tests."], "caution": "The crystal's structure or ground state is in some doubt; see the notes after the results.", "structure": {"cell": {"a": 2.907, "c": 12.966}, "sites": [["Mn", "2g", 0, 0, 0.3267], ["Mn", "2h", "1/3", "2/3", 0.1462], ["Ni", "1a", 0, 0, 0], ["Au", "1d", "1/3", "2/3", 0.5], ["N", "2i", "2/3", "1/3", 0.2397]], "relaxed_in": "r²SCAN", "starting_structure": "a calculated one from the Open Quantum Materials Database"}, "values": {"is_altermagnet": false, "largest_spin_moment_within_a_sphere_μB": 3.28, "best_other_order_less_best_altermagnet_meV_per_magnetic_atom": -247}, "ground_state": {"method": "r²SCAN", "program": "dft", "energy_above_hull_meV_per_atom": 97, "magnetic_order": "antiferromagnetic"}, "notes_on_the_results": {"notes": ["In the calculated order, spins are opposed in 2/3 of the Mn1–Mn2 pairs at 2.88 Å and in 2/3 of the Mn1–Mn1 pairs at 2.91 Å. An element's sites are numbered as they come in the structure. The real crystal's pattern can be another.", "It isn't an altermagnet, since a translation takes one spin's atoms to the other's, which makes the two spins' bands the same at every k-point. Of the orders that were searched, the best altermagnet lies 247 meV per Mn higher. That compares the best order of each sort on the structure and k-points of the search's rougher runs, and so leaves out what each gains by relaxing.", "The remaining notes are on the crystal's structure and ground state.", "In its magnetic order, a distortion shifts atoms by up to 0.06 Å, which is averaged out in the structure that is given."]}}